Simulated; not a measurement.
{"formula": "LiMgRhF6", "space_group": "P4_2nm", "property": "spin–orbit splittings at the band edges", "method": {"name": "r²SCAN with spin–orbit coupling", "program": "dft", "known_error": "In our tests on 11 semiconductors with no atom heavier than tellurium, r²SCAN's split-off energies were typically 5% under the measured ones (in Carrier and Wei, arXiv:cond-mat/0403409), while its gaps are usually too narrow, and its spin splittings have had only one test against measurement (Sakano et al., arXiv:1205.3005)."}, "notes": ["The bands, and so the gap, were made self-consistent with spin–orbit coupling, with no atom moved.", "The remaining notes are on the crystal's structure and ground state.", "In our tests on compounds of Rh, Ir, Pd, Pt or Au with oxygen or a halogen, the gap in r²SCAN was typically 30 to 50% narrower than HSE06's, which may itself be too wide."], "caution": "Some of these results are doubtful; see the notes after them.", "structure": {"cell": {"a": 4.637, "c": 9.144}, "sites": [["Li", "2a", 0, 0, 0], ["Mg", "2a", 0, 0, 0.3309], ["Rh", "2a", 0, 0, 0.6664], ["F", "4c", 0.1943, 0.1943, 0.4995], ["F", "4c", 0.1978, 0.1978, 0.1674], ["F", "4c", 0.1976, 0.1976, 0.8311]], "relaxed_in": "r²SCAN", "starting_structure": "a calculated one from the Alexandria database"}, "values": {"r²SCAN_gap_without_the_coupling_eV": 2.59, "r²SCAN_gap_with_the_coupling_eV": 2.52, "valence_top_at": "Γ", "conduction_bottom_at": "A", "valence_spin_splitting_meV": 0, "valence_spin_splitting_coefficient_α_eV_Å": "under 0.05", "conduction_spin_splitting_meV": 0, "conduction_spin_splitting_coefficient_α_eV_Å": "under 0.05"}, "ground_state": {"method": "r²SCAN", "program": "dft", "energy_above_hull_meV_per_atom": 0, "magnetic_order": "none"}, "notes_on_the_results": {"notes": ["Without the coupling, the valence edge at Γ has three levels within 41 meV. With it, the second pair of levels there lies 37 meV lower than the first, and the third 190 meV lower. The closest fit to one threefold level has a split-off energy of 168 meV. That doesn't count as a value, since without the coupling another level lies only 97 meV beyond them, and may be among those pairs.", "Without the coupling, the conduction edge isn't a threefold level that lies clear of the other bands, so it gets no split-off energy.", "Spins at the valence edge: the band's two branches lie within 1 meV of each other. Near Γ they have no splitting that is linear in k, or one with a coefficient under 0.05 eV Å.", "Spins at the conduction edge: the band's two branches lie within 1 meV of each other. Near A they have no splitting that is linear in k, or one with a coefficient under 0.05 eV Å. The fit gives about 0.015, which is too small to be resolved here."]}, "run_times": {"this_property": ["r²SCAN+SOC single point with band energies (18 atoms, 75 k-points, with a search for the band edges over many further k-points): 28 s on 16 vCPUs (AMD EPYC)."]}}